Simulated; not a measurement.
{"formula": "Ni(VO)2(PO4)2", "space_group": "P2_1/c", "property": "band gap", "method": {"name": "HSE06, without phonons or spin–orbit coupling", "program": "dft", "known_error": "In our tests on 44 magnetic insulators of 3d metals, HSE06 missed the measured gap, mostly an edge of absorption, by 0.7 eV on average, and was usually too wide."}, "notes": ["Whether the gap is direct is judged in the zone of the magnetic cell, which is twice as large as the crystal's primitive cell and folds its bands.", "Excitations within a partly filled d shell can absorb light far below this gap.", "The remaining notes are on the crystal's structure and ground state.", "r²SCAN+U can choose the wrong magnetic order, or give one to a crystal that really has none."], "values": {"band_gap_eV": 3.32, "gap_type": "indirect, but nearly direct", "least_direct_gap_eV": 3.33, "sizes_of_the_largest_moments_within_atomic_spheres_μB": {"Ni": 1.72, "V": 0.74}}, "structure": {"cell": {"a": 7.278, "b": 7.261, "c": 7.362, "beta": 120.01}, "sites": [["Ni", "2a", 0, 0, 0], ["V", "4e", 0.2596, 0.2226, 0.4589], ["P", "4e", 0.252, 0.6244, 0.2502], ["O", "4e", 0.0552, 0.7478, 0.6469], ["O", "4e", 0.2247, 0.0018, 0.9056], ["O", "4e", 0.231, 0.1576, 0.2307], ["O", "4e", 0.2651, 0.5081, 0.0861], ["O", "4e", 0.4429, 0.7493, 0.8626]], "relaxed_in": "r²SCAN+U (U = 2.4 eV on Ni and 1 eV on V)", "starting_structure": "a calculated one from the Materials Project"}, "ground_state": {"method": "r²SCAN+U", "program": "dft", "energy_above_hull_meV_per_atom": 0, "band_gap_eV": 1.71, "magnetic_order": "antiferromagnetic"}, "run_times": {"this_property": ["HSE06 single point with band energies (60 atoms, 12 k-points, bands at 2 k-points, spin-polarised): 96 s on 32 vCPUs (AMD EPYC)."]}}